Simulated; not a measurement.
{"formula": "Y5Si2Sb", "space_group": "I4/mcm", "property": "plasma frequency and Fermi velocity", "method": {"name": "r²SCAN", "program": "The DFT code and BoltzTraP2 26.3.1", "known_error": "In our tests on 28 metals, its plasma frequencies missed the measured ones by 13% in the median and were mostly too high, most of all in the magnets Fe and FeSn, at 1.7 and 2.6 times the measured."}, "notes": ["BoltzTraP2 interpolated the bands from 2266 irreducible k-points. The sums over the Fermi surface are at 300 K, without spin–orbit coupling. The plasma frequency is Drude's, unscreened. All electrons are taken to have one mean free path λ, which isn't calculated. Correlations that make electrons heavier are left out.", "These are the figures of the magnetic order that is given, and can change much with that order.", "The remaining notes are on the crystal's structure and ground state.", "r²SCAN can give a metal moments that are too large, or that the real one lacks, and can choose the wrong order."], "values": {"plasma_frequency_eV": 1.91, "rms_fermi_velocity_1e5_m_per_s": 2.29, "resistivity_times_mean_free_path_1e-16_ohm_m2": 33.0, "lowest_plasma_frequency_eV": 1.84, "highest_plasma_frequency_eV": 2.05, "resistivity_times_mean_free_path_along_best_axis_1e-16_ohm_m2": 28.5, "resistivity_times_mean_free_path_along_worst_axis_1e-16_ohm_m2": 35.8, "spin_polarisation_of_current_percent": 32}, "structure": {"cell": {"a": 7.782, "c": 13.63}, "sites": [["Y", "4c", 0, 0, 0], ["Y", "16l", 0.159, 0.659, 0.1402], ["Si", "8h", 0.3562, 0.8562, 0], ["Sb", "4a", 0, 0, 0.25]], "relaxed_in": "r²SCAN", "starting_structure": "a calculated one from the Alexandria database"}, "ground_state": {"method": "r²SCAN", "program": "dft", "energy_above_hull_meV_per_atom": 34, "magnetic_order": "ferromagnetic"}, "notes_on_the_results": {"notes": ["The plasma frequency is 1.84 eV in the ab plane and 2.05 along c, with a root mean square of 1.91.", "The resistivity times λ is 35.8 × 10⁻¹⁶ Ω m² in the ab plane and 28.5 along c, with a harmonic mean of 33.0.", "The mean plasma frequency is 1.55 eV for the majority spin and 1.12 eV for the minority spin, which add in squares. In these sums the two spins have 0.54 and 0.15 states per eV and atom, with root-mean-square velocities of 2.10 and 2.88 × 10⁵ m/s. With one relaxation time, the current's spin polarisation is 32%, in favour of the majority spin."]}, "run_times": {"this_property": ["r²SCAN single point with band energies, 15 runs (16 atoms, 245 k-points, spin-polarised): from 23 s (bands at 27 k-points) to 1.8 min (bands at 320 k-points) on 16 vCPUs (AMD EPYC), summing to 21 min.", "BoltzTraP2, band interpolation and Boltzmann transport, 6 runs (16 atoms): from 5 s (17 bands, 27 irreducible k-points) to 72 s (20 bands, 2,266 irreducible k-points) on 4 vCPUs (AMD EPYC), summing to 1.8 min.", "Together these used 5.6 vCPU-hours."]}}